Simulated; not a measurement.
{"formula": "Pt(HF2)F4", "space_group": "C2/m", "property": "band gap", "method": {"name": "HSE06, without phonons or spin–orbit coupling", "program": "dft", "known_error": "In our one test on a magnet of a 4d or 5d metal HSE06's gap was about 2 eV wider than the measured one, and in 44 magnetic insulators of 3d metals it missed by 0.7 eV on average."}, "notes": ["Whether the gap is direct is judged in the zone of the magnetic cell, which is twice as large as the crystal's primitive cell and folds its bands.", "Spin–orbit coupling, which is left out, may change this gap.", "The remaining notes are on the crystal's structure and ground state.", "The magnetic orders were compared without spin–orbit coupling, which is strong on Pt, and can change which is lowest.", "r²SCAN+rVV10 can choose the wrong magnetic order, or give one to a crystal that really has none."], "structure": {"cell": {"a": 4.976, "b": 8.273, "c": 5.249, "beta": 117.4}, "sites": [["Pt", "2a", 0, 0, 0], ["H", "2c", 0, 0, 0.5], ["F", "4i", 0.1777, 0, 0.7364], ["F", "8j", 0.229, 0.3412, 0.7686]], "relaxed_in": "r²SCAN+rVV10", "starting_structure": "a calculated one from the Alexandria database"}, "values": {"band_gap_eV": 2.09, "gap_type": "direct", "least_direct_gap_eV": 2.09, "band_gap_with_spin_orbit_eV": null, "sizes_of_the_largest_moments_within_atomic_spheres_μB": {"Pt": 0.4, "F": 0.11}}, "ground_state": {"method": "r²SCAN+rVV10", "program": "dft", "energy_above_hull_meV_per_atom": 4, "band_gap_eV": 0.65, "band_gap_with_spin_orbit_eV": 0.54, "magnetic_order": "antiferromagnetic"}, "notes_on_the_results": {"notes": ["HSE06 with spin–orbit coupling isn't set up here for magnets. The change that the coupling makes in r²SCAN+rVV10 would leave a gap of 1.98 eV, but what it does to this partly filled shell there needn't hold in HSE06."]}, "run_times": {"this_property": ["HSE06 single point with band energies (16 atoms, 42 k-points, bands at 10 k-points, spin-polarised): 22 s on 16 vCPUs (AMD EPYC)."]}}